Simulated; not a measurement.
{"formula": "Ba4GeP4", "space_group": "P-43n", "property": "dielectric response", "method": {"name": "r²SCAN perturbation theory for the field, and r²SCAN+rVV10 finite displacements for the vibrations, at 0 K", "program": "dft", "known_error": "In our tests against measurements, in r²SCAN, electronic permittivities of main-group and closed-shell compounds were typically 4% too high (65 crystals), and static ones under 20 were 4% off (85, mostly measured at room temperature)."}, "notes": ["In our tests on crystals that have gaps under 1.5 eV and no Pb or Bi, the electronic permittivity was up to 40% off.", "The indices and the reflectance, at normal incidence, hold well below the gap and above the vibrations, and the polarisability is by Clausius and Mossotti's relation.", "Tensors have x along a and y in the plane of a and b, and a Born tensor is that of the atom at its site's listed position, with a row for each direction of the field. An element's sites are numbered in the structure's order.", "The listed frequencies are harmonic, at Γ and transverse, with each degenerate set given once. Stability away from Γ wasn't calculated.", "The static permittivity is for a cell that keeps its shape, so it leaves out any part from a piezoelectric strain.", "The remaining notes are on the crystal's structure and ground state.", "The gap in r²SCAN+rVV10 is typically 20 to 30% too narrow, by our tests."], "caution": "Some of these results are doubtful; see the notes after them.", "values": {"static_permittivity": 18.4, "electronic_permittivity": 7.92, "ionic_permittivity": 10.5, "refractive_index": 2.81, "principal_refractive_indices": [2.814, 2.814, 2.814], "birefringence": 0.0, "reflectance_below_the_gap": 0.226, "electronic_polarisability_Å3_per_formula_unit": 46.8, "static_permittivity_tensor": [[18.4, 0, 0], [0, 18.4, 0], [0, 0, 18.4]], "electronic_permittivity_tensor": [[7.92, 0, 0], [0, 7.92, 0], [0, 0, 7.92]], "born_charges_e": [{"site": "Ba1", "mean": 2.68, "tensor": [[2.68, 0.51, 0.12], [0.12, 2.68, 0.51], [0.51, 0.12, 2.68]]}, {"site": "Ba2", "mean": 2.69, "tensor": [[2.73, 0.48, 0.49], [0.07, 2.75, 0.44], [0.13, 0.18, 2.58]]}, {"site": "Ge1", "mean": 2.02}, {"site": "Ge2", "mean": 2.06, "tensor": [[2.01, 0, 0], [0, 2.09, 0.04], [0, -0.04, 2.09]]}, {"site": "P1", "mean": -3.17, "tensor": [[-3.17, -0.32, -0.38], [-0.38, -3.17, -0.32], [-0.32, -0.38, -3.17]]}, {"site": "P2", "mean": -3.21, "tensor": [[-3.24, -0.49, -0.42], [-0.44, -3.3, -0.31], [-0.5, -0.37, -3.08]]}], "infrared_active_frequencies_cm-1": [40, 51, 62, 63, 64, 67, 70, 75, 83, 90, 93, 132, 136, 141, 143, 144, 146, 147, 191, 197, 200, 210, 215, 299, 301, 308, 315], "permittivity_that_each_adds": [0.0, 0.0, 0.02, 0.07, 0.03, 0.07, 0.19, 0.06, 0.25, 0.12, 0.14, 5.82, 0.08, 0.01, 0.69, 0.03, 0.21, 0.19, 0.02, 0.04, 1.34, 0.1, 0.01, 0.3, 0.37, 0.02, 0.34], "other_optical_frequencies_cm-1": [41, 50, 62, 62, 63, 65, 65, 67, 68, 70, 72, 73, 73, 80, 80, 84, 84, 86, 87, 91, 94, 95, 97, 98, 103, 108, 112, 113, 133, 137, 140, 142, 143, 144, 144, 146, 151, 152, 156, 178, 189, 189, 190, 191, 199, 200, 203, 209, 217, 218, 222, 304, 304, 306, 307, 312, 317, 319, 323, 324, 326], "highest_polar_longitudinal_frequency_cm-1": 334}, "structure": {"cell": {"a": 13.096}, "sites": [["Ba", "8e", 0.1451, 0.1451, 0.1451], ["Ba", "24i", 0.0949, 0.3549, 0.8675], ["Ge", "2a", 0, 0, 0], ["Ge", "6c", 0.25, 0.5, 0], ["P", "8e", 0.3956, 0.3956, 0.3956], ["P", "24i", 0.1035, 0.3489, 0.6119]], "relaxed_in": "r²SCAN+rVV10", "starting_structure": "a calculated one from the Materials Project"}, "ground_state": {"method": "r²SCAN+rVV10", "program": "dft", "energy_above_hull_meV_per_atom": 0, "magnetic_order": "none"}, "notes_on_the_results": {"notes": ["The least direct gap is only 1.25 eV in r²SCAN+rVV10, whose gaps are usually too narrow, so the electronic permittivity and the figures that grow with it may be too large. In our tests r²SCAN's ε∞ was 7% above measurement in GaAs, but 29% in Cu₂O, whose band edge has d states.", "Of the 10.5 that the ions add to the mean permittivity, 5.82 comes from the vibration at 132 cm⁻¹ (kinetic energy 43% P, 32% Ba and 25% Ge) and 1.34 from that at 200 cm⁻¹ (69% P and 30% Ge). The lowest vibration that adds 0.1 or more is at 70 cm⁻¹ (89% Ba), and adds 0.19. The polar vibrations' mean frequency, weighted by what each adds and taken over inverse squares, is 134 cm⁻¹.", "The lowest optical vibration's kinetic energy is 74% Ba and 16% P, and the highest one's 80% P and 19% Ge."]}, "run_times": {"this_property": ["r²SCAN+rVV10 finite-difference Γ-point phonons with their ground state (72 atoms, 3×3×3 k-mesh): 40 min on 16 vCPUs (Intel Xeon).", "r²SCAN DFPT permittivity and Born charges with their ground state (72 atoms, 3×3×3 k-mesh, further k-points of its own for the field's response): 2.0 min on 16 vCPUs (AMD EPYC).", "Together these used 11 vCPU-hours."]}}